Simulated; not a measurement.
{"formula": "SrGaO(BO3)", "space_group": "Pccn", "property": "band gap under pressure", "method": {"name": "r²SCAN, from cells of slightly less and more volume with the shape and atoms relaxed, at 0 K", "program": "dft", "known_error": "In our tests of r²SCAN on nine mostly stiff crystals without moments, the gap's dE/d ln V was on average 1.0 eV from the measured one and its dE/dP 7 meV per GPa, though a soft crystal's error per GPa can be many times that."}, "notes": ["The remaining notes are on the crystal's structure and ground state.", "The gap in r²SCAN is typically 20 to 30% too narrow, by our tests."], "values": {"gap_slope_with_pressure_meV_per_GPa": 33.3, "gap_slope_with_log_volume_eV": -2.29, "least_direct_gap_slope_with_log_volume_eV": -2.29, "hydrostatic_bulk_modulus_GPa": 68.8}, "structure": {"cell": {"a": 8.943, "b": 15.324, "c": 5.809}, "sites": [["Sr", "8e", 0.1171, 0.1489, 0.1121], ["Ga", "8e", 0.2387, 0.5512, 0.1292], ["B", "8e", 0.019, 0.6437, 0.8671], ["O", "8e", 0.0708, 0.6177, 0.0818], ["O", "8e", 0.0969, 0.6236, 0.6676], ["O", "8e", 0.1113, 0.1893, 0.6484], ["O", "8e", 0.2259, 0.0196, 0.8812]], "relaxed_in": "r²SCAN", "starting_structure": "a measured one from the Crystallography Open Database"}, "ground_state": {"method": "r²SCAN", "program": "dft", "energy_above_hull_meV_per_atom": 0, "band_gap_eV": 4.58, "magnetic_order": "none"}, "notes_on_the_results": {"notes": ["With 2% less and more volume (steps of 0.02 in ln V), and the shape and atoms relaxed, the pressure changes by +1.57 and −1.18 GPa, which is a bulk modulus of 68.8 GPa. Each 1% of volume changes a by 0.08%, b by 0.61% and c by 0.32%.", "The r²SCAN gap changes by +51 meV when squeezed and by −41 meV when stretched, so dE/d ln V is −2.29 eV and dE/dP is 33.3 meV per GPa.", "The gap stays direct, so the least direct gap has nearly the same slope."]}, "run_times": {"this_property": ["r²SCAN relaxation in a fixed cell, 6 runs (56 atoms, 60 k-points): from 46 s (4 steps) to 78 s (5 steps) on 16 vCPUs (AMD EPYC), summing to 6.4 min.", "r²SCAN single point with band energies, 3 runs (56 atoms, 12 k-points): from 29 s (bands at 36 k-points) to 32 s (bands at 34 k-points) on 16 vCPUs (AMD EPYC), summing to 93 s.", "Together these used 2.1 vCPU-hours."]}}